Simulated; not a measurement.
{"formula": "RbOs2O6", "space_group": "Fd-3m", "property": "relaxed structure and ground state", "method": {"name": "vdW-DF-cx", "program": "VASP 6.6.1", "in_general": "The crystal is relaxed with density functional theory in VASP, a plane-wave PAW code, using vdW-DF-cx, a nonlocal van der Waals functional, with spin. DFT starts from a learned potential's guess (PET-MAD or PET-OMat) where that lies near the starting structure, and from the starting structure too where the guess goes far. A few collinear magnetic orders are tried wherever a moment survives, and the relaxation keeps the starting symmetry unless such an order lowers it. All this is at 0 K, for perfectly ordered crystals, without zero-point energy, spin–orbit coupling or a Hubbard U. VASP gives the energies, forces and stresses, and our own optimiser moves the atoms and the cell, with the stress corrected for the finite cutoff."}, "values": {"volume_Å3_per_atom": 14.46, "density_g_per_cm3": 7.17, "formation_energy_eV_per_atom": -1.292, "band_gap_eV": 0.0, "magnetic_order": "none"}, "structure": {"origin_choice": 2, "cell": {"a": 10.135}, "sites": [["Rb", "8a", 0.125, 0.125, 0.125], ["Os", "16d", 0.5, 0.5, 0.5], ["O", "48f", 0.4346, 0.125, 0.125]], "relaxed_in": "vdW-DF-cx", "starting_structure": "a measured one from the Crystallography Open Database", "before_relaxation": {"space_group": "Fd-3m", "origin_choice": 2, "cell": {"a": 10.114}, "sites": [["Rb", "8a", 0.125, 0.125, 0.125], ["Os", "16d", 0.5, 0.5, 0.5], ["O", "48f", 0.4332, 0.125, 0.125]]}}, "measured": ["Measured at 300 K: a = 10.114 Å (Galati et al., Journal of Materials Chemistry, 2006; COD 7202515). The relaxed volume is 0.6% larger. In the measured cell, the relaxed fractional coordinates put every atom within 0.02 Å of its measured place."], "notes_on_the_results": {"notes": ["Relaxed RbOs₂O₆: space group Fd-3m, 18 atoms in the primitive cell, 14.46 Å³ per atom, 7.17 g/cm³", "Neighbours: Rb has 18 O (6 at 3.14 and 12 at 3.63 Å). Os has 6 O at 1.91 Å [OsO₆ octahedron]. O has 2 Os at 1.91 Å (139° apart) and 3 Rb (1 at 3.14 and 2 at 3.63 Å). The shortest Os–Os distance is 3.58 Å.", "Formation energy: −1.292 eV per atom, from bcc Rb (space group Im-3m), hcp Os (space group P6_3/mmc) and O₂ molecules.", "Magnetism: no moments. No lower state came from starting with parallel or opposed spins.", "Band gap (vdW-DF-cx): none, so it is a metal. The density of states at the Fermi level, averaged over about 0.1 eV, is 0.32 per eV per atom."]}, "run_times": {"this_calculation": ["VASP, vdW-DF-cx single point, 7 runs: from 44 s (18 atoms, 4×4×4 k-mesh, light settings) to 7.5 min (36 atoms, 32 k-points, spin-polarised, light settings) on 32 vCPUs, summing to 18 min.", "The learned potential PET-OMat, finite-difference Hessian to precondition DFT's relaxation (18 atoms): 9 s on 4 vCPUs (AMD EPYC).", "VASP, vdW-DF-cx relaxation (18 atoms, 5×5×5 k-mesh, 3 steps): 2.5 min on 32 vCPUs (Intel Xeon).", "VASP, vdW-DF-cx single point with band energies (18 atoms, 6×6×6 k-mesh, bands at 32 k-points): 2.7 min on 32 vCPUs (Intel Xeon).", "Together these used 13 vCPU-hours."]}}